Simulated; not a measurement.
{"formula": "GdCrCl6", "space_group": "C2", "property": "orbital make-up of the electronic states", "method": {"name": "r²SCAN+U+rVV10 (U = 1 eV on Cr), with Löwdin's projections of the states", "program": "our DFT code", "known_error": "In our tests on eleven compounds of Cr to Ni, VASP's U, which acts on other orbitals than our DFT code's, gave the d states 1 to 9 points more of the valence edge, in one made the lowest empty state another band's, and moved the d states' centre up by up to 0.4 eV and the anion's p down by up to 0.6 in the five where those were compared, while another choice of orbitals often changes a share by 10 to 60% of itself."}, "notes": ["Our DFT code projects the states on free atoms' orbitals, made orthogonal by Löwdin's method, and our own script averages over energy, so counts and shares are approximate.", "A shell's centre is the mean energy of the middle 80% of its filled states, over all its element's atoms, and its marks are the means around their 10% and 90% points. Its count includes its share of the bonds, so a formally empty shell has one too.", "r²SCAN puts Gd's filled 4f states about 3 eV too high, and its empty ones too low.", "The U lowers the filled states of the shell that it acts on and raises the empty ones, so these figures depend on its size.", "The shares of the highest filled and the lowest empty state are means over any states that are degenerate with them. Those within 0.3 eV can differ, since a flatter band nearby can outweigh that state.", "The rest of the states lies in shells that aren't named, such as most elements' outer s, or in no orbital, as between the atoms. Most metals' empty p shells aren't projected on, so their neighbours' counts and shares take in part of that weight.", "The d shell of Gd is wide enough to take in part of the neighbours' states, so its weight in the filled states can be too high.", "These states are calculated without spin–orbit coupling, which would split Gd 4f.", "The remaining notes are on the crystal's structure and ground state.", "In our tests on five chlorides and bromides, the gap in r²SCAN with a U was up to 1.5 eV too narrow.", "r²SCAN+U+rVV10 can choose the wrong magnetic order, or give one to a crystal that really has none."], "caution": "The crystal's structure or ground state is in some doubt; see the notes after the results.", "structure": {"cell": {"a": 6.455, "b": 11.175, "c": 6.194, "beta": 110.43}, "sites": [["Gd", "2a", 0, 0, 0], ["Cr", "2a", 0, 0.6679, 0], ["Cl", "4c", 0.2203, 0.6685, 0.7661], ["Cl", "4c", 0.2259, 0.8159, 0.2442], ["Cl", "4c", 0.2284, 0.519, 0.241]], "relaxed_in": "r²SCAN+U+rVV10 (U = 1 eV on Cr)", "starting_structure": "a calculated one from the Open Quantum Materials Database"}, "values": {"filled_shells": {"Gd 5d": {"electrons_per_atom": 1.6, "centre_eV": null, "lower_mark_eV": null, "upper_mark_eV": -0.9}, "Gd 4f": {"electrons_per_atom": 7.1, "centre_eV": -3.31, "lower_mark_eV": -3.4, "upper_mark_eV": -3.0}, "Cr 3d": {"electrons_per_atom": 4.4, "centre_eV": -1.98, "lower_mark_eV": -4.3, "upper_mark_eV": -0.3}, "Cl 3p": {"electrons_per_atom": 5.4, "centre_eV": -1.73, "lower_mark_eV": -3.2, "upper_mark_eV": -0.5}}, "shares_within_0.3_eV_of_the_valence_band_top_percent": {"Cl 3p": 66, "Cr 3d": 32, "Gd 4f": 1, "Gd 5d": 1, "the rest": 2}, "shares_within_0.3_eV_of_the_conduction_band_bottom_percent": {"Cr 3d": 59, "Cl 3p": 32, "Gd 4f": 3, "Gd 5d": 1, "the rest": 5}, "shares_of_the_highest_filled_state_percent": {"Cl 3p": 66, "Cr 3d": 31, "Gd 4f": 1, "Gd 5d": 1, "the rest": 1}, "shares_of_the_lowest_empty_state_percent": {"Cr 3d": 63, "Cl 3p": 29, "Gd 4f": 2, "Gd 5d": 1, "the rest": 6}, "other_spins_edge_below_the_valence_band_top_eV": 0.23, "other_spins_edge_above_the_conduction_band_bottom_eV": 1.12, "top_and_bottom_have_opposite_spins": false}, "ground_state": {"method": "r²SCAN+U+rVV10", "program": "our DFT code", "energy_above_hull_meV_per_atom": 52, "magnetic_order": "ferrimagnetic", "kind_of_order_is_decided_in_this_method": false}, "notes_on_the_results": {"notes": ["Part of Gd 5d lies far down, among the s bands, which pull its lower mark down to −14.0 eV, and can pull its centre too, which comes out at −3.99 eV, so neither is given as a value.", "Energies are from the valence-band top, and states are counted down to −12 eV, or −17 for Gd 5d, Cr 3d and Cl 3p. A shell may have gaps between its marks, so its centre is a mean and needn't be a level. Weight in a distant band can pull a mark far out, and the centre too.", "The remaining notes are on the crystal's structure and ground state.", "The magnetic order is undecided, since the lowest states are too close to rank with confidence.", "The gap depends on the order: in r²SCAN+U+rVV10 and on the same k-points, another state, with opposed spins and no net moment, has a gap that is 0.25 eV wider."]}, "run_times": {"this_property": ["Our DFT code, r²SCAN+U+rVV10 single point with density of states (8 atoms, 5×5×5 k-mesh, 1,210-point k-mesh for the density of states, spin-polarised): 1.8 min on 16 vCPUs (Intel Xeon)."]}}